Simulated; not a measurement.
{"formula": "Ca3RhZn3", "space_group": "C2/m", "property": "optical response and colour of a metal", "method": {"name": "r²SCAN", "program": "dft", "known_error": "In our tests on 21 metals, its reflectance near 633 nm missed the measured one by 4 percentage points in the median, but by 19 to 28 in copper, TiN and AuAl₂, and in an earlier test by 38 in VN."}, "notes": ["The spectrum is that of independent particles, without local fields or spin–orbit coupling. The free electrons' damping isn't calculated, but taken as 0.1 eV. The transitions between bands are smeared by 0.1 eV, and their lifetimes, which would smooth peaks and dips, are left out.", "A reflectance is a flat surface's at normal incidence, and the colour is that of its mirror reflection in daylight. They and ε are means over polarisations. The film is free-standing and has that mean ε, and the sunlight is AM1.5G. The sphere is far smaller than the wavelength, and a value for a range is a mean over photon energy.", "The lowest plasmon is taken as the first energy at which ε₁ rises through zero with an ε₂ under 2, or under 5 if that zero is sharp. The strongest peak of energy loss can lie far higher. Over 8 eV ε₁ often grazes zero, so the plasmon can be many eV wide, and another zero could have counted. Its energy hasn't been tested against measurement."], "values": {"unscreened_plasma_energy_of_free_electrons_eV": 3.33, "least_unscreened_plasma_energy_over_polarisations_eV": 2.48, "polarisation_of_plasmon_and_onset": "in the direction in which the crystal conducts best", "lowest_plasmon_eV": 10.88, "interband_onset_eV": null, "reflectance_percent": {"450 nm": 57, "550 nm": 59, "633 nm": 62, "650 nm": 62}, "permittivity_at_633_nm": {"ε1": -8.0, "ε2": 12}, "interband_ε2": {"0.5 eV": 79, "0.75 eV": 42, "1 eV": 30, "1.25 eV": 21, "1.5 eV": 17, "2 eV": 12, "3 eV": 6.0, "5 eV": 3.2}, "plasmonic_quality_−ε1/ε2_at_633_nm": 0.66, "colour_CIELAB": {"L*": 82, "a*": 0, "b*": 3, "C*": 3}, "sunlight_absorbed_by_an_opaque_piece_percent": 34, "daylight_through_a_10_nm_film_percent": 37, "width_of_hyperbolic_range_eV": 0.0, "absorption_of_a_small_sphere_in_water_um2_per_um3": {"400 to 700 nm": 30, "700 to 1350 nm": 5.8}, "mean_interband_ε2_from_800_to_2500_nm": 33}, "structure": {"cell": {"a": 10.834, "b": 4.156, "c": 15.198, "beta": 106.61}, "sites": [["Ca", "4i", 0.0216, 0, 0.3879], ["Ca", "4i", 0.1123, 0, 0.922], ["Ca", "4i", 0.2515, 0, 0.2435], ["Rh", "4i", 0.2776, 0, 0.6203], ["Zn", "4i", 0.3226, 0, 0.4635], ["Zn", "4i", 0.4047, 0, 0.9223], ["Zn", "4i", 0.4542, 0, 0.7674]], "relaxed_in": "r²SCAN", "starting_structure": "a calculated one from the Alexandria database"}, "ground_state": {"method": "r²SCAN", "program": "dft", "energy_above_hull_meV_per_atom": 27, "magnetic_order": "none"}, "notes_on_the_results": {"notes": ["The free electrons' plasma energy is 3.33 eV (3.8 nearly perpendicular to the ab plane, 3.6 along b and 2.5 at 3° from a). The plasmon is given for light polarised in the direction in which the crystal conducts best. With the transitions between bands, the lowest plasmon lies at 10.88 eV, where that polarisation's ε₁ rises through zero and ε₂, with the free electrons' part, is 0.66.", "For light polarised in the direction in which the crystal conducts best, the ε₂ of the transitions between bands is already over 1 at 0.3 eV, the lowest energy that is looked at, so no onset is given. A clear window, in which it stays under 1 just above the plasmon, is looked for only where the plasmon lies under 5 eV.", "At 633 nm, by axis, ε is −12 + 13i nearly perpendicular to the ab plane, −8.2 + 11i along b and −4.2 + 12i at 8° from a. Depending on the polarisation, the reflectance runs from 55 to 68%, a contrast of 13 points.", "The absorption of a small sphere of it in water has no strong, clear peak between 0.5 and 5 eV, but rises to 98 μm² per μm³ by 5 eV. The sphere's plasmon needs ε₁ near −3.5 and a small ε₂.", "From 5.63 eV to 5.72 eV, ε₁ is negative for one polarisation and positive for another. But to count as hyperbolic it has to be larger in size than ε₂ in both, and no such range is 0.05 eV wide. Within that stretch it comes nearest at 5.68 eV, where ε is −0.82 + 3.2i perpendicular to the ab plane and 0.02 + 3.3i along b."]}, "run_times": {"this_property": ["r²SCAN single point with independent-particle optics (14 atoms, 225 k-points, 217 bands, k·p interpolation between the k-points): 95 s on 16 vCPUs (AMD EPYC)."]}}